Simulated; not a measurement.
{"formula": "La3SbO3", "space_group": "C2/m", "property": "point defect", "of": {"defect": "Te on Sb's site"}, "method": {"name": "r²SCAN supercell at one k-point, searched from several starting structures in PBEsol, corrected for its size, and set against HSE06's band edges", "program": "VASP 6.6.1, with our DFT code for the band edges and the permittivity, and pydefect 0.10.1 for the correction"}, "notes": ["Charges from +1 to −1 were calculated, in a supercell of 70 atoms whose images lie 12.4 Å apart. There, at one mean-value k-point, away from Γ, VASP relaxed eleven defect structures with PBEsol, and then, with r²SCAN, the best at each charge that the defect held. A relaxation stops, often at its first step in the second functional, once it is predicted to gain under 4 meV more in the first or 8 meV in the second, and that gain is counted. One that runs out of steps may have up to 50 meV left. The size correction (after Kumagai and Oba) uses a static permittivity of 23 to 31 by axis."], "caution": "Some of these results are doubtful; see the notes after them.", "values": {"host_band_gap_eV": 1.3, "stable_charges": [1, 0, -1], "transition_levels": [{"charges": "+1/0", "above_valence_band_eV": 0.63, "below_conduction_band_eV": 0.67}, {"charges": "0/-1", "above_valence_band_eV": 0.89, "below_conduction_band_eV": 0.41}], "formation_energy_with_fermi_level_at_valence_band_top_eV": {"+1": -0.1, "0": 0.53, "-1": 1.41}, "formation_energy_with_fermi_level_in_mid_gap_eV": 0.53, "growth_for_these_energies": {"favours_the_defect": "most", "chemical_potentials_from_elements_at_0_K_eV": {"Te": -3.83, "Sb": -2.6}, "in_equilibrium_with": ["solid La₂O₃ from the Materials Project", "solid La₇Sb₄O₄ (structure by analogy)", "solid La₂O₂Te from the Materials Project"]}, "unpaired_electrons": {"+1": 0, "0": 1, "-1": 0}}, "structure": {"cell": {"a": 13.893, "b": 4.123, "c": 12.379, "beta": 118.66}, "sites": [["La", "4i", 0.1192, 0, 0.4442], ["La", "4i", 0.1279, 0, 0.8989], ["La", "4i", 0.3462, 0, 0.7933], ["Sb", "4i", 0.377, 0, 0.317], ["O", "4i", 0.064, 0, 0.2024], ["O", "4i", 0.3104, 0, 0.589], ["O", "4i", 0.3392, 0, 0.9883]], "relaxed_in": "r²SCAN", "starting_structure": "a measured one from the Crystallography Open Database"}, "ground_state": {"method": "r²SCAN", "program": "our DFT code", "energy_above_hull_meV_per_atom": 0, "magnetic_order": "none"}, "notes_on_the_results": {"notes": ["Aligned by the mean electrostatic potential, HSE06's valence-band top lies 0.09 eV below r²SCAN's, and its conduction-band bottom 0.21 eV above r²SCAN's, whose gap is 0.99 eV with the supercell's settings. These values leave out spin–orbit coupling, which narrows the ground state's gap by 0.03 eV. Unless it is said below, a deep level stays put while those edges move, so its depth changes by that edge's shift.", "At a charge of +1, it has 8 La at 3.39 to 3.64 Å, 10 O at 3.82 to 4.05 Å and 2 Sb at 4.09 Å, where Sb had 8 La at 3.35 to 3.60 Å, 10 O at 3.84 to 4.08 Å and 2 Sb at 4.12 Å. At a charge of 0, with one unpaired electron and 38% of the atoms' spin on two La, it has 8 La at 3.37 to 3.64 Å, 10 O at 3.80 to 4.04 Å and 1 Sb at 4.09 Å, where Sb had 8 La at 3.35 to 3.60 Å, 10 O at 3.84 to 4.08 Å and 1 Sb at 4.12 Å. At a charge of −1, it has 8 La at 3.36 to 3.65 Å, 10 O at 3.79 to 4.06 Å and 1 Sb at 4.07 Å, where Sb had 8 La at 3.35 to 3.60 Å, 10 O at 3.84 to 4.08 Å and 1 Sb at 4.12 Å.", "At a charge of +1 the defect can capture an electron from the conduction-band bottom, which frees 0.67 eV. Its luminescence isn't settled, since with the atoms held the charge of 0 didn't stay on the defect, so these numbers are only for information. The atoms then move, by 2.8 amu^½ Å in mass-weighted distance, and give 0.62 eV to phonons, so the emission peaks at 0.04 eV. Of that relaxation, 0.10 eV is the correction for the cell's size, mostly for the ions' polarisation beyond it. The motion and its forces are only those within the cell. By the forces that set off that motion, the phonons' mean energy is 7 meV, and so the Huang–Rhys factor is 88. That makes the band 0.16 eV wide at half its height in the cold, and 0.42 eV at 300 K. The two states' parabolas cross 0.00 eV up, which is the classical barrier to capture without light. Any error in HSE06's gap passes into these energies.", "Much of the conduction-band bottom lies on La, whose 4f levels r²SCAN misplaces, so the defect's levels are less sure than usual. Not every starting structure settled in the search for a distortion that traps an electron at a charge of +1, so a lower state at a charge of 0 may have been missed.", "These further numbers aren't settled. At a charge of 0 the search for a trapped electron found one that is bound by 0.52 eV, but its level reached the gap's other edge, where this method can't follow it. The distortion that traps the electron costs 0.69 eV, so that its light would peak at 0.09 eV.", "O₂ is taken as no richer than at 1000 K and 1 bar, and all else is at 0 K. With the Fermi level less than 0.10 eV above the valence-band top its energy is below zero, so it would form until it had pushed the Fermi level back.", "By this method, the last electron at a charge of −1 is bound hardly more deeply, if at all, than one that traps itself in the perfect crystal, which gains perhaps 0.42 eV with its self-interaction avoided. So it may belong or pass to the host, and that charge may not be stable. Only the nearest neighbours are listed, so longer bonds may be left out.", "The remaining notes are on the crystal's structure and ground state.", "At its size, the gap in r²SCAN is typically 20 to 40% too narrow, by our tests, and can be under half the real one."], "on_the_method": {"known_error": "Twenty donors' levels were 0.15 eV from measured ones on average, but the seven deeper than 0.1 eV were 0.4 off and the worst 1.4; formation energies were 0.5 eV off for Schottky and Frenkel pairs, nearly all in halides, and a like calculation of neutral oxygen vacancies was 0.8 eV off."}}, "run_times": {"this_property": ["Our DFT code, HSE06 single point with band energies (14 atoms, 54 k-points, bands at 4 k-points): 6.5 min on 16 vCPUs (AMD EPYC).", "Our DFT code, r²SCAN single point with band energies (14 atoms, 100 k-points, bands at 4 k-points): 23 s on 4 vCPUs (AMD EPYC).", "Our DFT code, r²SCAN DFPT Γ-point phonons, permittivity and Born charges with their ground state (14 atoms, 80 k-points, 405-point k-mesh for the density and further k-points of its own for the field's response): 3.0 min on 16 vCPUs (AMD EPYC).", "pydefect, finite-size charge corrections, 18 runs: 2 to 3 s each on 4 vCPUs, summing to 37 s.", "Its runs, timed or not, include those on the perfect crystal, and any on an element, but not those behind its hull of competing phases."]}}